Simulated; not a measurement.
{"formula": "NaBa2ReO6", "space_group": "Fm-3m", "property": "surface energy and band edges", "of": {"face": "(1 0 0)", "termination": "half a plane of Ba, with O at 0.20 Å beneath it as cut"}, "method": {"name": "r²SCAN on a slab, with HSE06 for the band edges that are marked so", "program": "dft", "known_error": "In our tests on ten faces, ionisation energies were on average 0.4 eV off in HSE06 and 0.8 in r²SCAN, and up to 1.1 and 1.7 too low (MgO), and seven faces' affinities 0.3 and 0.4 eV off on average, and up to 0.9 and 1.2; the surface energy is untested."}, "notes": ["The band edges are the crystal's own, and leave out the face's states in the gap.", "The cut leaves half of one plane on each side, and a face that ends in a whole plane can have very different values.", "The cut breaks 34.9 Ba–O (2.94 Å) and 5.8 Na–O (2.27 Å) bonds per nm², for the two new faces together.", "The slab is bare and stoichiometric. A learned potential (PET-OMat) chose its cut and starting positions, from which r²SCAN relaxed it, with its middle held. A reconstruction may have been missed.", "The values leave out spin–orbit coupling.", "The remaining notes are on the crystal's structure and ground state.", "The gap in r²SCAN is typically 20 to 30% too narrow, by our tests."], "values": {"surface_energy_J_per_m2": 0.94, "ionisation_energy_eV": 4.22, "electron_affinity_eV": 1.86, "ionisation_energy_hse06_eV": 4.9, "electron_affinity_hse06_eV": 1.6, "gap_at_face_eV": 2.22, "filled_surface_states_above_valence_top_eV": 0.14, "tensile_surface_stress_averaged_over_directions_N_per_m": -0.3, "outer_atoms_move_out_from_slab_middle_A": {"Ba": -0.44}}, "structure": {"cell": {"a": 8.296}, "sites": [["Na", "4a", 0, 0, 0], ["Ba", "8c", 0.25, 0.25, 0.25], ["Re", "4b", 0.5, 0.5, 0.5], ["O", "24e", 0.274, 0, 0]], "relaxed_in": "r²SCAN", "starting_structure": "a measured one from the Crystallography Open Database", "slab": {"atoms": 100, "thickness_A": 20.7, "surface_cell": {"a": 8.3, "b": 8.3, "gamma": 90.0}}}, "ground_state": {"method": "r²SCAN", "program": "dft", "energy_above_hull_meV_per_atom": 0, "magnetic_order": "none"}, "notes_on_the_results": {"notes": ["Another cut of this face gives 0.96 J/m², as the mean of its two sides."]}, "run_times": {"this_property": ["The learned potential PET-OMat, first guess at the structure, which DFT may not use (10 atoms): 7 s on 4 vCPUs (AMD EPYC).", "The learned potential PET-OMat, screening and relaxations of candidate slabs, 3 runs (at most 128 atoms): from 86 s (1 face) to 5.2 min (7 faces) on 16 vCPUs (Intel Xeon), summing to 8.9 min.", "r²SCAN relaxation in a fixed cell, 8 runs (cell with vacuum): from 14 s (60 atoms, 6 k-points, 7 steps) to 48 s (100 atoms, 4 k-points, 6 steps) on 16 vCPUs, summing to 3.9 min.", "r²SCAN single point, 9 runs: from 13 s (10 atoms, 96 k-points) to 79 s (50 atoms, 16 k-points, cell with vacuum) on 4 vCPUs (Intel Xeon), summing to 6.6 min.", "r²SCAN single point, 8 runs (cell with vacuum): from 10 s (60 atoms, 9 k-points) to 45 s (100 atoms, 9 k-points) on 16 vCPUs, summing to 3.3 min.", "r²SCAN single point with band energies, 4 runs (cell with vacuum): from 26 s (60 atoms, 12 k-points, bands at 22 k-points) to 2.7 min (100 atoms, 8 k-points, bands at 18 k-points) on 16 vCPUs, summing to 6.6 min.", "r²SCAN single point with band energies (10 atoms, 4×4×4 k-mesh, bands at 1 k-point): 7 s on 4 vCPUs (Intel Xeon).", "HSE06 single point (10 atoms, 4×4×4 k-mesh): 9 s on 16 vCPUs (AMD EPYC).", "HSE06 single point, 4 runs (cell with vacuum): from 40 s (30 atoms, 9 k-points) to 95 s (60 atoms, 4 k-points) on 16 vCPUs, summing to 4.1 min.", "Together these used 7.7 vCPU-hours.", "These runs were for 4 cuts of its faces together."]}}